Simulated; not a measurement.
{"conductor": "RuAl (CsCl type)", "boundary": "Σ3 (111)[1-10] symmetric tilt boundary", "disorientation_deg": 60.0, "guest": "H as an interstitial", "series": ["The resistance that guests add to the Σ3 (111)[1-10] symmetric tilt boundary of RuAl (CsCl type)", "The resistance that H adds to conductors' grain boundaries"], "method": "Landauer transmission at zero bias between two semi-infinite perfect crystals, from plane-wave PAW DFT in our DFT code, in r²SCAN, PBEsol and LAK (the meta-GGA of Lebeda, Aschebrock and Kümmel), all on one structure. The junction's potential comes from a slab of 55 atoms, with about 15 Å or more of each crystal, k-points that span 38 Å or more, a Gaussian smearing of 0.1 eV and no search for lower electronic states. Each crystal's potential comes from a bulk run of its own. The plane waves fade out smoothly around 510 eV in r²SCAN, 480 eV in PBEsol and 570 eV in LAK. The conductance per area, G, is averaged over the electrons' energies at 300 K, with the atoms at rest, and is summed over 1,480 inequivalent k-points in r²SCAN, which the program refined. With G₁ and G₂ the perfect crystals' ballistic conductances, the specific resistance is 1/G − (1/G₁ + 1/G₂)/2, a formula that takes the arriving electrons' directions to be randomised. 1 fΩ m² is 10⁻¹⁵ Ω m². Those sizes and methods are of the cell with 6.49 guests per nm². The clean boundary has the same cutoffs, in its own repeat.", "structure_found_by": "The clean boundary is flat, ordered and at 0 K. 1,140 trials on interatomic potentials, ranked by the learned potential PET-MAD, proposed its forms, at the crystal's own composition. r²SCAN relaxed the best in a periodic bicrystal, whose boundaries are about 12 Å apart, and this is the lowest that ended soundly, or the simplest that ties with it. It was then set between two perfect crystals at r²SCAN's lattice, which were held at the offset of that bicrystal's grains, and r²SCAN relaxed the 19 Å between them again, in a slab with about 7 Å or more of each. At 1.62 guests per nm², a learned potential proposed the guest's sites, r²SCAN relaxed 8 of them, and the lowest sound one was taken. Each denser cell starts from that site in a smaller repeat, with no new search, so it needn't be the lowest form at its coverage, and whether it would form wasn't calculated. Every cell was relaxed as a bicrystal with guests at one of its two boundaries, whose grains could part and slide, and then between perfect crystals as the clean one was. The guests are an ordered array, and not a random one. The dilute guest had no moment over 0.1 μB, so no cell has spin.", "tests": "On 15 ordered grain boundaries in 11 conductors, 25 Å of each crystal in the slab changed the resistance by at most 0.5%. Relaxing a region about 10 Å thicker around each of those boundaries changed its resistance by at most 2%. As a second code, SIESTA with TBtrans repeated 200 of our smaller ordered boundaries in PBEsol, on the same structures and by the same formula. Of those, 95 had a guest, and 183 were drawn at random. It gave no result on 2 more. Our DFT code's whole resistance differed from SIESTA's by a median 1.3%, and by at most 20%. In seven null tests, in which the guest was the host's own atom in a shaken supercell, the resistance came within 1.5% of the clean boundary's, and our margin for a real change is twice that. Without the refined run, what the guests add in the main method moved by a median 0.2% of the clean boundary's resistance, and by at most 3%, in 51 cells of 19 cases. A null test at copper's coherent twin was then 3.6% off, so without that run the margin is 7% at a boundary that reflects under a tenth.", "lab_check": "We found no usable measurement of what a known amount of an impurity adds to a boundary's resistance. On elemental metals' clean boundaries this method missed its lab check, as in earlier studies, since real polycrystals resisted up to several times as much.", "the_dilute_site": {"about": "In r²SCAN, PBEsol and RPBE, on r²SCAN's structures, scaled to each method's lattice, at a fixed length and at 0 K. A negative energy favours the boundary over the guest's lowest such site in the bulk. In 20 tests, twice the area moved such an energy by about 0.04 eV on average (3 to 6% of the mean size), and by 0.2 eV at most. The lab check above isn't of these energies.", "sort": "an added atom", "distance_from_the_boundary's_plane_A": 3.88, "segregation_energy_eV": {"r²SCAN": -0.05, "PBEsol": -0.06, "RPBE": -0.05}}, "by_coverage": [{"guests_per_nm2": 1.62, "guests'_spacing_along_their_rows_and_between_those_A": [8.4, 7.3], "doubts": ["Some of these results are doubtful; see the notes after them."], "results": {"r²SCAN": {"specific_resistance_fOhm_m2": 1.56, "conductance_per_fOhm_m2": 0.4387, "perfect_crystal's_ballistic_conductance_per_fOhm_m2": 1.39, "percent_of_channels_reflected": 68.4, "program's_estimate_of_the_k_sum's_error_in_the_conductance_percent": 0.7}, "PBEsol": {"specific_resistance_fOhm_m2": 1.56, "conductance_per_fOhm_m2": 0.4379, "perfect_crystal's_ballistic_conductance_per_fOhm_m2": 1.38, "percent_of_channels_reflected": 68.3, "program's_estimate_of_the_k_sum's_error_in_the_conductance_percent": 0.7}, "LAK": {"specific_resistance_fOhm_m2": 1.58, "conductance_per_fOhm_m2": 0.4353, "perfect_crystal's_ballistic_conductance_per_fOhm_m2": 1.39, "percent_of_channels_reflected": 68.6, "program's_estimate_of_the_k_sum's_error_in_the_conductance_percent": 0.8}}, "clean_boundary's_specific_resistance_fOhm_m2": {"r²SCAN": 1.5, "PBEsol": 1.5, "LAK": 1.53}, "added_resistance_fOhm_m2": {"r²SCAN": 0.06, "PBEsol": 0.06, "LAK": 0.05}, "added_as_percent_of_the_clean": {"r²SCAN": 4, "PBEsol": 4, "LAK": 3}, "agreement": "All 3 methods with a value have it raise the resistance, by 3% to 4%.", "in_r²SCAN": {"guest's_neighbours_within_1.25_times_its_shortest_bonds_A": {"Ru": [1.68, 1.69], "Al": [1.9, 1.92]}, "widening_over_the_clean_boundary_A": 0.03, "grains'_slide_from_the_start_A": 0.01, "largest_change_in_a_distance_under_3.5_A_from_the_start_A": 0.03, "guest's_Bader_charge_e": -0.52}, "notes_on_the_results": {"doubts": ["In r²SCAN and PBEsol and LAK this cell or the clean one lacks the second, refined self-consistent run, so their difference is less sure."]}}, {"guests_per_nm2": 3.24, "guests'_spacing_along_their_rows_and_between_those_A": [4.2, 7.3], "doubts": ["Some of these results are doubtful; see the notes after them."], "results": {"r²SCAN": {"specific_resistance_fOhm_m2": 1.59, "conductance_per_fOhm_m2": 0.4319, "perfect_crystal's_ballistic_conductance_per_fOhm_m2": 1.39, "percent_of_channels_reflected": 68.8, "program's_estimate_of_the_k_sum's_error_in_the_conductance_percent": 0.7}, "PBEsol": {"specific_resistance_fOhm_m2": 1.61, "conductance_per_fOhm_m2": 0.4293, "perfect_crystal's_ballistic_conductance_per_fOhm_m2": 1.38, "percent_of_channels_reflected": 69.0, "program's_estimate_of_the_k_sum's_error_in_the_conductance_percent": 0.8}, "LAK": {"specific_resistance_fOhm_m2": 1.6, "conductance_per_fOhm_m2": 0.4307, "perfect_crystal's_ballistic_conductance_per_fOhm_m2": 1.39, "percent_of_channels_reflected": 69.0, "program's_estimate_of_the_k_sum's_error_in_the_conductance_percent": 0.7}}, "clean_boundary's_specific_resistance_fOhm_m2": {"r²SCAN": 1.5, "PBEsol": 1.5, "LAK": 1.53}, "added_resistance_fOhm_m2": {"r²SCAN": 0.09, "PBEsol": 0.11, "LAK": 0.07}, "added_as_percent_of_the_clean": {"r²SCAN": 6, "PBEsol": 7, "LAK": 5}, "agreement": "All 3 methods with a value have it raise the resistance, by 5% to 7%.", "in_r²SCAN": {"guest's_neighbours_within_1.25_times_its_shortest_bonds_A": {"Ru": [1.68, 1.69], "Al": [1.91, 1.93]}, "widening_over_the_clean_boundary_A": 0.07, "grains'_slide_from_the_start_A": 0.03, "largest_change_in_a_distance_under_3.5_A_from_the_start_A": 0.1, "guest's_Bader_charge_e": -0.51}, "notes_on_the_results": {"doubts": ["In r²SCAN and PBEsol and LAK this cell or the clean one lacks the second, refined self-consistent run, so their difference is less sure."]}}, {"guests_per_nm2": 6.49, "guests'_spacing_along_their_rows_and_between_those_A": [4.2, 3.7], "doubts": ["Some of these results are doubtful; see the notes after them."], "results": {"r²SCAN": {"specific_resistance_fOhm_m2": 1.74, "conductance_per_fOhm_m2": 0.4064, "perfect_crystal's_ballistic_conductance_per_fOhm_m2": 1.39, "percent_of_channels_reflected": 70.7, "program's_estimate_of_the_k_sum's_error_in_the_conductance_percent": 0.8}, "PBEsol": {"specific_resistance_fOhm_m2": 1.76, "conductance_per_fOhm_m2": 0.4023, "perfect_crystal's_ballistic_conductance_per_fOhm_m2": 1.39, "percent_of_channels_reflected": 71.0, "program's_estimate_of_the_k_sum's_error_in_the_conductance_percent": 0.7}, "LAK": {"specific_resistance_fOhm_m2": 1.77, "conductance_per_fOhm_m2": 0.4021, "perfect_crystal's_ballistic_conductance_per_fOhm_m2": 1.39, "percent_of_channels_reflected": 71.0, "program's_estimate_of_the_k_sum's_error_in_the_conductance_percent": 0.7}}, "clean_boundary's_specific_resistance_fOhm_m2": {"r²SCAN": 1.5, "PBEsol": 1.5, "LAK": 1.53}, "added_resistance_fOhm_m2": {"r²SCAN": 0.24, "PBEsol": 0.27, "LAK": 0.24}, "added_as_percent_of_the_clean": {"r²SCAN": 16, "PBEsol": 18, "LAK": 16}, "agreement": "All 3 methods with a value have it raise the resistance, by 16% to 18%.", "in_r²SCAN": {"guest's_neighbours_within_1.25_times_its_shortest_bonds_A": {"Ru": [1.68, 1.69], "Al": [1.91, 1.93]}, "widening_over_the_clean_boundary_A": 0.14, "grains'_slide_from_the_start_A": 0.09, "largest_change_in_a_distance_under_3.5_A_from_the_start_A": 0.1, "guest's_Bader_charge_e": -0.52}, "notes_on_the_results": {"doubts": ["In r²SCAN and PBEsol and LAK this cell or the clean one lacks the second, refined self-consistent run, so their difference is less sure."]}}], "the_boundary": {"about": "In r²SCAN, for the clean boundary in the periodic bicrystal. A bond joins unlike atoms within 3.23 Å. An atom is disturbed if its neighbours lie, as a root mean square, over a tenth of the shortest bond from their places in either grain.", "lattice_constants_A": [2.983, 2.983, 2.983], "energy_J_m2": 1.557, "excess_volume_A3_per_A2": 0.43, "repeat's_area_A2": 15.4, "the_boundary's_plane_is": "a mirror", "disturbed_atoms_per_nm2": 32.4, "net_bonds_missing_per_nm2": 13.0, "shortest_distances_A": {"bicrystal": {"Al–Al": 2.92, "Al–Ru": 2.49, "Ru–Ru": 2.32}, "bulk": {"Al–Al": 2.98, "Al–Ru": 2.58, "Ru–Ru": 2.98}}}, "structure_at_6.49_guests_per_nm2": {"guest's_place_among_the_atoms_between_counted_from_0": 5, "repeat_in_the_plane_A": [[4.2186, 0.0, 0.0], [2.1093, 3.6535, 0.0]], "lower_crystal": {"fills_the_heights_below_A": 4.059, "vectors_A": [[-2.1093, 3.6535, 0.0], [-4.2186, 0.0, 0.0], [-2.1093, 1.2178, 1.7223]], "atoms_A": [["Ru", 2.118, 0.004, 6.212], ["Al", 2.118, 0.004, 8.795]]}, "atoms_between_A": [["Ru", 2.119, 2.44, 4.467], ["Al", 4.234, 1.226, 5.37], ["Ru", 2.127, 0.007, 6.249], ["Al", 2.145, 2.462, 6.992], ["Ru", 4.19, 1.186, 8.031], ["H", 1.445, 1.74, 8.617], ["Al", 4.219, 3.589, 8.785], ["Ru", 2.149, 2.475, 9.96], ["Al", 4.219, 1.229, 10.657], ["Ru", 2.098, 0.003, 11.431], ["Al", 2.07, 2.416, 12.598], ["Ru", 4.157, 3.62, 13.76], ["Al", 4.146, 1.177, 14.555], ["Ru", 2.027, 2.387, 15.214], ["Al", 4.135, 3.604, 16.358], ["Ru", 4.136, 1.17, 17.087], ["Al", 2.027, 2.388, 17.948], ["Ru", 4.136, 3.606, 18.86], ["Al", 4.136, 1.17, 19.687], ["Ru", 2.026, 2.387, 20.565], ["Al", 4.134, 3.604, 21.436]], "upper_crystal": {"fills_the_heights_above_A": 21.858, "vectors_A": [[2.1093, -3.6535, 0.0], [4.2186, 0.0, 0.0], [2.1093, -1.2178, 1.7223]], "atoms_A": [["Ru", 2.023, -0.05, 18.844], ["Al", 2.023, -0.05, 21.427]]}}, "run_times": ["r²SCAN relaxation between two leads, in our DFT code, 2 runs (37 atoms): 12 to 110 s each on 16 vCPUs (AMD EPYC, Intel Xeon 6975P-C).", "r²SCAN relaxation of a bicrystal and its third vector, in our DFT code, 2 runs (112 to 113 atoms): 23 to 134 s each on 32 vCPUs (AMD EPYC, AMD EPYC 9755).", "r²SCAN relaxation between two leads, in our DFT code, 2 runs (75 to 149 atoms): 57 to 450 s each on 32 vCPUs (AMD EPYC, Intel Xeon).", "r²SCAN transmission in our DFT code, 2 runs (111 to 221 atoms): 896 to 4,481 s each on 32 vCPUs (AMD EPYC, Intel Xeon).", "PBEsol transmission in our DFT code, 2 runs (111 to 221 atoms): 590 to 4,726 s each on 32 vCPUs (AMD EPYC, AMD EPYC 9755).", "LAK transmission in our DFT code, 2 runs (111 to 221 atoms): 1,360 to 3,538 s each on 32 vCPUs (AMD EPYC, AMD EPYC 9755).", "r²SCAN transmission in our DFT code, 2 runs (55 atoms): 146 to 2,160 s each on 16 vCPUs (Intel Xeon, Intel Xeon 6975P-C).", "PBEsol transmission in our DFT code, 2 runs (55 atoms): 405 to 466 s each on 16 vCPUs (AMD EPYC 9R45, Intel Xeon).", "LAK transmission in our DFT code, 2 runs (55 atoms): 338 to 1,723 s each on 16 vCPUs (AMD EPYC 9755, Intel Xeon).", "r²SCAN relaxation of a bicrystal and its third vector, in our DFT code, 4 runs (28 to 57 atoms): 7 to 58 s each on 16 vCPUs (AMD EPYC, AMD EPYC 9R45, Intel Xeon, Intel Xeon 6975P-C)."]}